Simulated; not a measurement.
{"property": "core-level binding energies and their shifts (XPS)", "surface": "amorphous SiO₂ with 4.1 Si–CH₃ per nm²", "species": "hexyne (3-hexyne), after a reaction on the surface. It has become C7H13 (with CH3 from the slab, bonded to the surface's Si). Within the slab 1 Si–C bond opened.", "structure_from": "r²SCAN+rVV10 in our DFT code relaxed it, after a search with a learned potential. That search was for the whole adsorbate and met this product on the way, so other products may lie lower, and the barrier to it wasn't calculated. In that functional it lies at -1.58 eV from the clean slab and the free adsorbate.", "series": ["Core levels of the products of the adsorption of hexyne on the metals, nitrides and oxides that meet in selective deposition, changing the surface", "Core levels of the products of the adsorption of hexyne on amorphous SiO₂, changing how the surface is ended"], "slab": "The slab was cut from a glass that the learned potential PET-MAD-S 1.6 quenched from the melt, and that r²SCAN+rVV10 relaxed to zero stress. Its lower part is held, and the cut bonds there are capped with H or OH. That potential chose which silanols to condense, and annealed the top, and r²SCAN+rVV10 then chose among several forms. CH₃ took the place of every silanol's OH, and one Si bears two. Here its cell has 54 O, 29 Si, 34 H and 12 C in all, on 1.45 nm², which makes 0.69 of the added species per nm². This is one patch of 1.5 nm² of one glass, whose sites differ from each other and from other patches'. It has strained small rings, and hollows about 5 Å deep. Its CH₃ are crowded, so taking one off can also release strain.", "definition": "A binding energy is the energy that takes one electron out of that atom's core shell, with the other electrons relaxed and the nuclei held, as in the main line of an X-ray photoelectron spectrum (XPS). It counts from the clean face's vacuum level, with the substrate's own lines held where they are on the clean face, as spectra are aligned in practice. A measured spectrum counts from the sample's Fermi level, and so lies several eV lower, so it's the distances between the lines here, the substrate's included, that compare with one. A shift is this line less the other, so that a positive one is a higher binding energy. Its initial-state part is the change in the depth of the shell's Kohn–Sham level without a hole, and its final-state part is the rest, which is negative where the hole is better screened. Satellites, multiplets and vibrations are left out.", "method": "Plane-wave PAW DFT in VASP 6.6.1, in r²SCAN, HSE06 and PBEsol, all on that one structure, with a cutoff of 450 eV, real-space projectors, Gaussian smearing of 0.05 eV, the Γ point, and the Coulomb kernel cut off across the vacuum. The PAW files are O, Si_GW, H and C. Each energy is the difference of two self-consistent total energies, with and without the hole (ΔSCF). The hole is spherical and has no spin, and the rest of the core is frozen. The runs have no spin. The electron leaves the slab. Our own classical correction turns the thin slab, with a hole in every cell, into a thick solid with one hole. It treats the hole as a charge in a layered dielectric (after Komsa and Pasquarello, Phys. Rev. Lett. 110, 095505, 2013), whose permittivity is the slab's own answer to a field in r²SCAN. With a hole the bands' fillings are held, with few or no empty bands, so VASP's warnings of too few bands and of their order are expected. The energy is minimised until a step gains under 3 meV, or for at most 16 steps (twice, if those still gain over 30), in PBEsol from the ground state's orbitals, and then in each other functional from the last one's. That aims at the state which grows out of the ground state, though where the hole pulls an empty level down, electrons can drift into it. Charges are Bader's, from critic2, and count the hole's own. They're only a rough guide to a shift, since a hole makes its atom's basin swell, and the border between two atoms of one element moves easily. So a species' gain of Bader electrons overstates what the hole draws from the slab, most of all where its atom is bonded to the surface. A bond here is a distance within about 0.4 Å of the sum of two covalent radii.", "scale": "The calculation gives only differences, so each functional is made to match one measured line of each element, which no shift depends on: C 1s at 290.84 eV in CH4 gas (as given by Wang and Chong, 2025); Si 2p3/2 at 107.1 eV in SiH4 gas (our estimate from the 107.3 eV that Ozaki et al., 2016 give for Si 2p, which we take for the doublet's centre); O 1s at 539.9 eV in H2O gas (as given by Ozaki et al., 2016).", "known_errors": "Our lab check was on OH, water and small molecules on oxides, half of them on TiO₂. r²SCAN missed 14 measured shifts between two lines of one element in one sample by 0.30 eV on average, or 11% of their mean size (HSE06 by 0.31 eV and PBEsol by 0.29 eV), and by 1.1 at most, and had the right sign in 14 of the 14 of 0.2 eV or more. It missed 4 distances between lines of unlike elements by 0.34 eV on average, or 0.16% (HSE06 by 0.26 eV and PBEsol by 0.53 eV), and by 0.5 at most. That met our own marks. It had no case like this one, with such a species on this sort of substrate, so these values' errors may be larger. On the molecules by which we chose the PAW files, r²SCAN's shifts differed on average from those of all-electron PySCF, whose whole core relaxes, by 0.05 eV for C (1%; 10 molecules; 0.03 eV in the final-state part alone), 0.18 eV for Si (7%; 6 molecules; 0.11 eV in the final-state part alone) and 0.03 eV for O (2%; 8 molecules; 0.05 eV in the final-state part alone). In tests on a few insulators and semiconductors, a line moved by 0.03 eV on average and 0.16 at most with the holes twice as far apart, at the same coverage (21 holes, in PBEsol); by 0.03 eV on average and 0.10 at most with a thicker slab (9 holes, in PBEsol); by 0.01 eV on average and 0.08 at most with a finer k-mesh (15 holes, in PBEsol); by 0.03 eV on average and 0.13 at most with a cutoff of 600 eV and exact projectors (9 holes, in r²SCAN). Between our thin slabs of one compound, the distance of the substrate's own lines from each other varies by up to about 0.4 eV (0.7 in SrTiO₃). No shift of a surface species from a free molecule was checked against measurements, and such a one also has the error of the face's vacuum level. The lines are for this coverage, and include the field of the species in the other cells. In three PBEsol tests outside metals, a quarter of the coverage moved a line by 0.14 to 0.37 eV, or 14 to 27% of the species' change to the vacuum level. A line also depends on its structure: bonds 0.02 Å shorter moved one molecule's Hf 4f by 0.22 eV.", "substrate": {"about": "Its own lines are of a hole on one atom near the clean slab's middle, which is only 5 Å under its outermost atoms, moved by their initial-state shifts to the mean of that element's atoms there.", "binding_energy_eV": {"Si 2p3/2": {"r²SCAN": 108.09, "HSE06": 108.1, "PBEsol": 107.83}, "O 1s": {"r²SCAN": 537.34, "HSE06": 537.28, "PBEsol": 537.31}}, "standard_deviation_of_those_atoms'_levels_in_r²SCAN_eV": {"Si": 0.22, "O": 0.18}, "electronic_permittivity_in_the_slab's_middle_in_r²SCAN": 2.3, "change_of_the_vacuum_level_from_the_clean_face's_in_r²SCAN_eV": -0.07}, "lines": [{"line": "C 1s", "atom": "C1", "which_is": "C in C6H10, bonded to 2 C, and to Si of the surface", "atoms_like_it_with_itself": 1, "bond_lengths_ang": {"C": [1.35, 1.53], "surface Si": [1.84]}, "height_over_the_clean_face's_outermost_heavy_atom_ang": -0.4, "binding_energy_eV": {"r²SCAN": 288.56, "HSE06": 288.65, "PBEsol": 288.71}, "shifts": [{"from": "free hexyne's C bonded to 2 C", "eV": {"r²SCAN": -1.24, "HSE06": -1.24, "PBEsol": -1.22}, "initial-state_part_in_r²SCAN_eV": 0.07, "final-state_part_in_r²SCAN_eV": -1.31}], "in_r²SCAN": {"bader_charge_without_and_with_the_hole_e": [-0.84, -1.48], "species'_gain_of_bader_electrons_with_the_hole": 0.41, "correction_for_the_hole's_images_already_included_eV": 2.33}}, {"line": "C 1s", "atom": "C2", "which_is": "C in C6H10, bonded to 2 C, and to C of the surface", "atoms_like_it_with_itself": 1, "bond_lengths_ang": {"C": [1.35, 1.51], "surface C": [1.5]}, "height_over_the_clean_face's_outermost_heavy_atom_ang": -0.1, "binding_energy_eV": {"r²SCAN": 289.49, "HSE06": 289.57, "PBEsol": 289.55}, "shifts": [{"from": "free hexyne's C bonded to 2 C", "eV": {"r²SCAN": -0.31, "HSE06": -0.32, "PBEsol": -0.38}, "initial-state_part_in_r²SCAN_eV": 0.92, "final-state_part_in_r²SCAN_eV": -1.23}], "in_r²SCAN": {"bader_charge_without_and_with_the_hole_e": [0.02, -1.16], "species'_gain_of_bader_electrons_with_the_hole": 0.65, "correction_for_the_hole's_images_already_included_eV": 2.34}}, {"line": "C 1s", "atom": "C3", "which_is": "C in C6H10, bonded to 2 H and 2 C", "atoms_like_it_with_itself": 2, "bond_lengths_ang": {"H": [1.09, 1.1], "C": [1.51, 1.53]}, "height_over_the_clean_face's_outermost_heavy_atom_ang": -1.0, "binding_energy_eV": {"r²SCAN": 289.42, "HSE06": 289.45, "PBEsol": 289.41}, "shifts": [{"from": "free hexyne's C bonded to 2 H and 2 C", "eV": {"r²SCAN": -1.86, "HSE06": -1.84, "PBEsol": -1.88}, "initial-state_part_in_r²SCAN_eV": -0.72, "final-state_part_in_r²SCAN_eV": -1.14}], "in_r²SCAN": {"bader_charge_without_and_with_the_hole_e": [0.05, -1.11], "species'_gain_of_bader_electrons_with_the_hole": 0.24, "range_of_the_like_atoms'_initial-state_shifts_from_this_one_eV": [0.0, 0.19], "correction_for_the_hole's_images_already_included_eV": 2.28}}, {"line": "C 1s", "atom": "C4", "which_is": "C in C6H10, bonded to 3 H and C", "atoms_like_it_with_itself": 2, "bond_lengths_ang": {"H": [1.09, 1.09, 1.09], "C": [1.53]}, "height_over_the_clean_face's_outermost_heavy_atom_ang": -1.0, "binding_energy_eV": {"r²SCAN": 289.34, "HSE06": 289.35, "PBEsol": 289.31}, "shifts": [{"from": "free hexyne's C bonded to 3 H and C", "eV": {"r²SCAN": -1.24, "HSE06": -1.26, "PBEsol": -1.3}, "initial-state_part_in_r²SCAN_eV": -0.36, "final-state_part_in_r²SCAN_eV": -0.88}], "in_r²SCAN": {"bader_charge_without_and_with_the_hole_e": [0.0, -1.09], "species'_gain_of_bader_electrons_with_the_hole": 0.12, "range_of_the_like_atoms'_initial-state_shifts_from_this_one_eV": [0.0, 0.24], "correction_for_the_hole's_images_already_included_eV": 2.27}}, {"line": "Si 2p3/2", "atom": "Si5", "which_is": "surface Si bonded to 3 O, and to C of the species", "atoms_like_it_with_itself": 1, "bond_lengths_ang": {"O": [1.62, 1.64, 1.66], "species C": [1.84]}, "height_over_the_clean_face's_outermost_heavy_atom_ang": -1.9, "binding_energy_eV": {"r²SCAN": 107.2, "HSE06": 107.25, "PBEsol": 107.01}, "shifts": [{"from": "the substrate's own line", "eV": {"r²SCAN": -0.89, "HSE06": -0.85, "PBEsol": -0.82}, "initial-state_part_in_r²SCAN_eV": -0.56, "final-state_part_in_r²SCAN_eV": -0.33}], "in_r²SCAN": {"bader_charge_without_and_with_the_hole_e": [3.12, 2.94], "correction_for_the_hole's_images_already_included_eV": 2.22}}, {"line": "C 1s", "atom": "C6", "which_is": "surface C bonded to 3 H, and to C of the species", "atoms_like_it_with_itself": 1, "bond_lengths_ang": {"H": [1.09, 1.09, 1.09], "species C": [1.5]}, "height_over_the_clean_face's_outermost_heavy_atom_ang": 1.3, "binding_energy_eV": {"r²SCAN": 289.73, "HSE06": 289.75, "PBEsol": 289.7}, "in_r²SCAN": {"bader_charge_without_and_with_the_hole_e": [0.01, -1.11], "correction_for_the_hole's_images_already_included_eV": 2.46}}], "agreement_of_the_functionals": {"shifts_whose_sign_they_agree_on": 5, "shifts_whose_sign_they_disagree_on": 0, "their_mean_span": "0.05 eV, or 5% of the shifts' mean size"}, "clean_face's_top_atoms'_binding_energies_in_r²SCAN_eV": ["C bonded to 3 H and Si, 0.7 Å deep: 289.31", "Si bonded to 3 O and C, 1.6 Å deep: 107.43", "Si bonded to 2 O and 2 C, 1.8 Å deep: 106.66", "Si bonded to 4 O, 2.1 Å deep: 108.08"], "structure": {"about": "In Å, with z along the outward normal. The atoms with lines are numbered, and the rest of the species and the slab's nearest atoms follow.", "cell_ang": [[12.048, 0.0, 0.0], [-0.184, 12.041, 0.0], [0.0, 0.0, 23.0]], "atoms": ["C1 0.00 0.00 0.00", "C2 1.14 0.66 0.31", "C3 1.83 1.63 -0.62", "C4 3.36 1.55 -0.61", "Si5 -0.97 0.03 -1.57", "C6 1.82 0.51 1.64", "C -0.65 -0.98 0.98", "C -1.55 -0.29 2.00", "H 3.77 1.87 0.35", "H 3.76 2.21 -1.38", "H 3.72 0.54 -0.81", "H 1.46 1.49 -1.63", "H 1.54 2.64 -0.33", "H -1.24 -1.71 0.43", "H 0.13 -1.56 1.49", "H -0.99 0.43 2.61", "H -2.01 -1.01 2.68", "H -2.34 0.26 1.50", "H 2.03 1.50 2.06", "H 1.23 -0.05 2.37", "H 2.78 0.01 1.53", "O -0.59 1.15 -2.67", "O -2.53 0.35 -1.22", "O -0.74 -1.47 -2.26", "H 0.12 4.01 0.40", "H -4.30 1.42 1.17", "H 1.62 4.95 0.33", "H 9.23 -2.33 -1.40", "O 3.72 -1.00 -2.86", "O 2.73 1.34 -3.89", "C 0.53 5.02 0.36", "H 8.22 -2.56 0.04", "C -4.24 2.14 0.35", "O 2.39 3.97 -3.39", "H -3.51 2.90 0.62", "H -0.87 3.70 -1.80", "Si 0.33 -2.04 -3.35", "Si 2.02 2.72 -4.40", "Si -0.87 1.71 -4.15", "C 8.24 -2.58 -1.05", "O 1.25 -0.78 -3.73", "O 5.48 -1.99 -1.14"]}, "run_times": ["the ground state of a slab in VASP, in PBEsol and then r²SCAN and then HSE06, with its answer to a field (129 atoms): 971 s on 16 vCPUs (Intel Xeon).", "a core hole of a slab in VASP, in PBEsol and then r²SCAN and then HSE06, 6 runs (129 atoms): 531 to 882 s each on 16 vCPUs (AMD EPYC)."]}